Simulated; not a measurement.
{"series": "the vacancy at site 180 in a stack of Si₀.₇₅Ge₀.₂₅ on Si(001), and in stacks of the same bonding, by the alloy's share of Ge", "what_changes": "the alloy's share of Ge", "about": "These values are gathered from the members' own records, and the series may have further members that aren't given here. A pair of members is compared in the methods that have both. The methods disagree on it if two put it in opposite orders, each by more than any stated margin, and it's otherwise too close to tell if one is within that margin. Signs are counted likewise. A percentage is null where the mean size is within the margin. Agreement between methods doesn't show that they're right.", "quantities": [{"quantity": "the level +2/+1, in eV over the valence edge that each member names", "methods_and_checks": ["Plane-wave PAW DFT, with waves that fade out about a cutoff of 510 eV and end at 561, the one k-point (¼, ¼, ¼) and 0.01 eV of Gaussian smearing. The meta-GGA r²SCAN and the screened hybrid HSE06 each relaxed all the atoms, at a fixed lattice. Each cell is a periodic stack of 200 to 350 atoms or so, and a charge's images are corrected for in a model of layered dielectrics. Each charge has the lowest form that a search found near that site with the charge kept at the defect. Where a level lies outside the stack's gap, one of its charges is only metastable, and may lie several eV over a form that gives its carrier to the bands. A layer's band edges are calculated apart, in the same functional on a k-mesh, and lined up by the potential at its inner atoms. They are the bulk material's, and lack a thin layer's confinement, though a monolayer's are those of the lone sheet. A crystal's have r²SCAN's shift from spin–orbit coupling, which nothing else has, and a glass's lie in the tails of its bands. Against 10 measured levels of dangling bonds at Si and SiC under SiO₂, HSE06 was 0.58 eV off on average (28% of the gap). That failed our check, as it did no better between like cases than predicting no change. On Si its +1/0 levels were on average 0.31 eV too low (28%), and its 0/−1 levels 0.13 eV too high (12%). On SiC those of a C adatom over a second-layer C, which may not be the measured centre, were 2.01 eV too high (62%). Against 46 measured levels of main-group defects in bulk crystals, placed in the middle of such stacks' channels, HSE06 gave a value for 43, and was 0.13 eV off on average (7% of the gap). That missed our marks, but beat predicting no change between like cases. Against 24 measured levels of transition metals placed likewise, HSE06 was 0.18 eV off on average (13% of the gap). That passed our check. Against 7 measured valence offsets of heterojunctions, HSE06 was 0.12 eV off on average (23% of their size). That missed our marks, but beat predicting no change between like cases. HSE06's isotropic hyperfine couplings were a median of 22% from 9 measured ones. That missed our marks, but beat predicting no change between like cases."], "members": [{"member": "25%: a vacancy of Si, 7.5 Å into the Si from interface 1, the (001) interface of Si₀.₇₅Ge₀.₂₅ under Si (at Si180, which was bonded to four Si), from the valence edge of Si₀.₇₅Ge₀.₂₅", "HSE06": -0.17, "HISS": -0.1, "TASK": -0.3, "r²SCAN": -0.26}, {"member": "50%: a vacancy of Si, 7.5 Å into the Si from interface 1, the (001) interface of Si₀.₅Ge₀.₅ under Si (at Si180, which was bonded to four Si), from the valence edge of Si₀.₅Ge₀.₅", "HSE06": -0.41, "HISS": -0.34, "TASK": -0.49, "r²SCAN": -0.45}], "agreement": {"margin": 0.05, "HISS against HSE06": {"on_each_member's_sign": {"agree": 2, "disagree": 0}, "on_each_pair's_order": {"agree": 1, "disagree": 0}, "mean_difference": 0.07, "mean_absolute_difference_as_percent_of_the_mean_size": 24.1, "mean_absolute_difference_in_changes_between_members_as_percent_of_their_mean_size": 0.0}, "TASK against HSE06": {"on_each_member's_sign": {"agree": 2, "disagree": 0}, "on_each_pair's_order": {"agree": 1, "disagree": 0}, "mean_difference": -0.105, "mean_absolute_difference_as_percent_of_the_mean_size": 36.2, "mean_absolute_difference_in_changes_between_members_as_percent_of_their_mean_size": 20.8}, "r²SCAN against HSE06": {"on_each_member's_sign": {"agree": 2, "disagree": 0}, "on_each_pair's_order": {"agree": 1, "disagree": 0}, "mean_difference": -0.065, "mean_absolute_difference_as_percent_of_the_mean_size": 22.4, "mean_absolute_difference_in_changes_between_members_as_percent_of_their_mean_size": 20.8}}}, {"quantity": "the level +1/0, in eV over the valence edge that each member names", "methods_and_checks": ["Plane-wave PAW DFT, with waves that fade out about a cutoff of 510 eV and end at 561, the one k-point (¼, ¼, ¼) and 0.01 eV of Gaussian smearing. The meta-GGA r²SCAN and the screened hybrid HSE06 each relaxed all the atoms, at a fixed lattice. Each cell is a periodic stack of 200 to 350 atoms or so, and a charge's images are corrected for in a model of layered dielectrics. Each charge has the lowest form that a search found near that site with the charge kept at the defect. Where a level lies outside the stack's gap, one of its charges is only metastable, and may lie several eV over a form that gives its carrier to the bands. A layer's band edges are calculated apart, in the same functional on a k-mesh, and lined up by the potential at its inner atoms. They are the bulk material's, and lack a thin layer's confinement, though a monolayer's are those of the lone sheet. A crystal's have r²SCAN's shift from spin–orbit coupling, which nothing else has, and a glass's lie in the tails of its bands. Against 10 measured levels of dangling bonds at Si and SiC under SiO₂, HSE06 was 0.58 eV off on average (28% of the gap). That failed our check, as it did no better between like cases than predicting no change. On Si its +1/0 levels were on average 0.31 eV too low (28%), and its 0/−1 levels 0.13 eV too high (12%). On SiC those of a C adatom over a second-layer C, which may not be the measured centre, were 2.01 eV too high (62%). Against 46 measured levels of main-group defects in bulk crystals, placed in the middle of such stacks' channels, HSE06 gave a value for 43, and was 0.13 eV off on average (7% of the gap). That missed our marks, but beat predicting no change between like cases. Against 24 measured levels of transition metals placed likewise, HSE06 was 0.18 eV off on average (13% of the gap). That passed our check. Against 7 measured valence offsets of heterojunctions, HSE06 was 0.12 eV off on average (23% of their size). That missed our marks, but beat predicting no change between like cases. HSE06's isotropic hyperfine couplings were a median of 22% from 9 measured ones. That missed our marks, but beat predicting no change between like cases."], "members": [{"member": "25%: a vacancy of Si, 7.5 Å into the Si from interface 1, the (001) interface of Si₀.₇₅Ge₀.₂₅ under Si (at Si180, which was bonded to four Si), from the valence edge of Si₀.₇₅Ge₀.₂₅", "HSE06": -0.11, "HISS": 0.19, "TASK": -0.27, "r²SCAN": -0.17}, {"member": "50%: a vacancy of Si, 7.5 Å into the Si from interface 1, the (001) interface of Si₀.₅Ge₀.₅ under Si (at Si180, which was bonded to four Si), from the valence edge of Si₀.₅Ge₀.₅", "HSE06": -0.36, "HISS": -0.07, "TASK": -0.48, "r²SCAN": -0.39}], "agreement": {"margin": 0.05, "HISS against HSE06": {"on_each_member's_sign": {"agree": 1, "disagree": 1}, "on_each_pair's_order": {"agree": 1, "disagree": 0}, "mean_difference": 0.295, "mean_absolute_difference_as_percent_of_the_mean_size": 125.5, "mean_absolute_difference_in_changes_between_members_as_percent_of_their_mean_size": 4.0}, "TASK against HSE06": {"on_each_member's_sign": {"agree": 2, "disagree": 0}, "on_each_pair's_order": {"agree": 1, "disagree": 0}, "mean_difference": -0.14, "mean_absolute_difference_as_percent_of_the_mean_size": 59.6, "mean_absolute_difference_in_changes_between_members_as_percent_of_their_mean_size": 16.0}, "r²SCAN against HSE06": {"on_each_member's_sign": {"agree": 2, "disagree": 0}, "on_each_pair's_order": {"agree": 1, "disagree": 0}, "mean_difference": -0.045, "mean_absolute_difference_as_percent_of_the_mean_size": 19.1, "mean_absolute_difference_in_changes_between_members_as_percent_of_their_mean_size": 12.0}}}, {"quantity": "the level 0/−1, in eV over the valence edge that each member names", "methods_and_checks": ["Plane-wave PAW DFT, with waves that fade out about a cutoff of 510 eV and end at 561, the one k-point (¼, ¼, ¼) and 0.01 eV of Gaussian smearing. The meta-GGA r²SCAN and the screened hybrid HSE06 each relaxed all the atoms, at a fixed lattice. Each cell is a periodic stack of 200 to 350 atoms or so, and a charge's images are corrected for in a model of layered dielectrics. Each charge has the lowest form that a search found near that site with the charge kept at the defect. Where a level lies outside the stack's gap, one of its charges is only metastable, and may lie several eV over a form that gives its carrier to the bands. A layer's band edges are calculated apart, in the same functional on a k-mesh, and lined up by the potential at its inner atoms. They are the bulk material's, and lack a thin layer's confinement, though a monolayer's are those of the lone sheet. A crystal's have r²SCAN's shift from spin–orbit coupling, which nothing else has, and a glass's lie in the tails of its bands. Against 10 measured levels of dangling bonds at Si and SiC under SiO₂, HSE06 was 0.58 eV off on average (28% of the gap). That failed our check, as it did no better between like cases than predicting no change. On Si its +1/0 levels were on average 0.31 eV too low (28%), and its 0/−1 levels 0.13 eV too high (12%). On SiC those of a C adatom over a second-layer C, which may not be the measured centre, were 2.01 eV too high (62%). Against 46 measured levels of main-group defects in bulk crystals, placed in the middle of such stacks' channels, HSE06 gave a value for 43, and was 0.13 eV off on average (7% of the gap). That missed our marks, but beat predicting no change between like cases. Against 24 measured levels of transition metals placed likewise, HSE06 was 0.18 eV off on average (13% of the gap). That passed our check. Against 7 measured valence offsets of heterojunctions, HSE06 was 0.12 eV off on average (23% of their size). That missed our marks, but beat predicting no change between like cases. HSE06's isotropic hyperfine couplings were a median of 22% from 9 measured ones. That missed our marks, but beat predicting no change between like cases."], "members": [{"member": "25%: a vacancy of Si, 7.5 Å into the Si from interface 1, the (001) interface of Si₀.₇₅Ge₀.₂₅ under Si (at Si180, which was bonded to four Si), from the valence edge of Si₀.₇₅Ge₀.₂₅", "HSE06": 0.48, "HISS": 0.62, "TASK": 0.37, "r²SCAN": 0.28}, {"member": "50%: a vacancy of Si, 7.5 Å into the Si from interface 1, the (001) interface of Si₀.₅Ge₀.₅ under Si (at Si180, which was bonded to four Si), from the valence edge of Si₀.₅Ge₀.₅", "HSE06": 0.22, "HISS": 0.35, "TASK": 0.13, "r²SCAN": 0.04}, {"member": "100%: a vacancy of Si, 7.5 Å into the Si from interface 1, the (001) interface of Ge under Si (at Si180, which was bonded to four Si), from the valence edge of Ge", "HSE06": -0.21, "HISS": -0.12, "TASK": -0.3, "r²SCAN": -0.36}], "agreement": {"margin": 0.05, "HISS against HSE06": {"on_each_member's_sign": {"agree": 3, "disagree": 0}, "on_each_pair's_order": {"agree": 3, "disagree": 0}, "mean_difference": 0.12, "mean_absolute_difference_as_percent_of_the_mean_size": 39.6, "mean_absolute_difference_in_changes_between_members_as_percent_of_their_mean_size": 7.2}, "TASK against HSE06": {"on_each_member's_sign": {"agree": 3, "disagree": 0}, "on_each_pair's_order": {"agree": 3, "disagree": 0}, "mean_difference": -0.0967, "mean_absolute_difference_as_percent_of_the_mean_size": 31.9, "mean_absolute_difference_in_changes_between_members_as_percent_of_their_mean_size": 2.9}, "r²SCAN against HSE06": {"on_each_member's_sign": {"agree": 2, "disagree": 0, "too_close_to_tell": 1}, "on_each_pair's_order": {"agree": 3, "disagree": 0}, "mean_difference": -0.177, "mean_absolute_difference_as_percent_of_the_mean_size": 58.2, "mean_absolute_difference_in_changes_between_members_as_percent_of_their_mean_size": 7.2}}}, {"quantity": "the level −1/−2, in eV over the valence edge that each member names", "methods_and_checks": ["Plane-wave PAW DFT, with waves that fade out about a cutoff of 510 eV and end at 561, the one k-point (¼, ¼, ¼) and 0.01 eV of Gaussian smearing. The meta-GGA r²SCAN and the screened hybrid HSE06 each relaxed all the atoms, at a fixed lattice. Each cell is a periodic stack of 200 to 350 atoms or so, and a charge's images are corrected for in a model of layered dielectrics. Each charge has the lowest form that a search found near that site with the charge kept at the defect. Where a level lies outside the stack's gap, one of its charges is only metastable, and may lie several eV over a form that gives its carrier to the bands. A layer's band edges are calculated apart, in the same functional on a k-mesh, and lined up by the potential at its inner atoms. They are the bulk material's, and lack a thin layer's confinement, though a monolayer's are those of the lone sheet. A crystal's have r²SCAN's shift from spin–orbit coupling, which nothing else has, and a glass's lie in the tails of its bands. Against 10 measured levels of dangling bonds at Si and SiC under SiO₂, HSE06 was 0.58 eV off on average (28% of the gap). That failed our check, as it did no better between like cases than predicting no change. On Si its +1/0 levels were on average 0.31 eV too low (28%), and its 0/−1 levels 0.13 eV too high (12%). On SiC those of a C adatom over a second-layer C, which may not be the measured centre, were 2.01 eV too high (62%). Against 46 measured levels of main-group defects in bulk crystals, placed in the middle of such stacks' channels, HSE06 gave a value for 43, and was 0.13 eV off on average (7% of the gap). That missed our marks, but beat predicting no change between like cases. Against 24 measured levels of transition metals placed likewise, HSE06 was 0.18 eV off on average (13% of the gap). That passed our check. Against 7 measured valence offsets of heterojunctions, HSE06 was 0.12 eV off on average (23% of their size). That missed our marks, but beat predicting no change between like cases. HSE06's isotropic hyperfine couplings were a median of 22% from 9 measured ones. That missed our marks, but beat predicting no change between like cases."], "members": [{"member": "25%: a vacancy of Si, 7.5 Å into the Si from interface 1, the (001) interface of Si₀.₇₅Ge₀.₂₅ under Si (at Si180, which was bonded to four Si), from the valence edge of Si₀.₇₅Ge₀.₂₅", "HSE06": 0.62, "HISS": 0.94, "TASK": 0.43, "r²SCAN": 0.41}, {"member": "50%: a vacancy of Si, 7.5 Å into the Si from interface 1, the (001) interface of Si₀.₅Ge₀.₅ under Si (at Si180, which was bonded to four Si), from the valence edge of Si₀.₅Ge₀.₅", "HSE06": 0.36, "HISS": 0.67, "TASK": 0.18, "r²SCAN": 0.16}, {"member": "100%: a vacancy of Si, 7.5 Å into the Si from interface 1, the (001) interface of Ge under Si (at Si180, which was bonded to four Si), from the valence edge of Ge", "HSE06": -0.1, "HISS": 0.17, "TASK": -0.27, "r²SCAN": -0.27}], "agreement": {"margin": 0.05, "HISS against HSE06": {"on_each_member's_sign": {"agree": 2, "disagree": 1}, "on_each_pair's_order": {"agree": 3, "disagree": 0}, "mean_difference": 0.3, "mean_absolute_difference_as_percent_of_the_mean_size": 83.3, "mean_absolute_difference_in_changes_between_members_as_percent_of_their_mean_size": 6.9}, "TASK against HSE06": {"on_each_member's_sign": {"agree": 3, "disagree": 0}, "on_each_pair's_order": {"agree": 3, "disagree": 0}, "mean_difference": -0.18, "mean_absolute_difference_as_percent_of_the_mean_size": 50.0, "mean_absolute_difference_in_changes_between_members_as_percent_of_their_mean_size": 2.8}, "r²SCAN against HSE06": {"on_each_member's_sign": {"agree": 3, "disagree": 0}, "on_each_pair's_order": {"agree": 3, "disagree": 0}, "mean_difference": -0.193, "mean_absolute_difference_as_percent_of_the_mean_size": 53.7, "mean_absolute_difference_in_changes_between_members_as_percent_of_their_mean_size": 5.6}}}, {"quantity": "the formation energy of charge +2, in eV, with atoms exchanged with their elements and the Fermi level at the valence edge that each member names", "methods_and_checks": ["Plane-wave PAW DFT, with waves that fade out about a cutoff of 510 eV and end at 561, the one k-point (¼, ¼, ¼) and 0.01 eV of Gaussian smearing. The meta-GGA r²SCAN and the screened hybrid HSE06 each relaxed all the atoms, at a fixed lattice. Each cell is a periodic stack of 200 to 350 atoms or so, and a charge's images are corrected for in a model of layered dielectrics. Each charge has the lowest form that a search found near that site with the charge kept at the defect. Where a level lies outside the stack's gap, one of its charges is only metastable, and may lie several eV over a form that gives its carrier to the bands. A layer's band edges are calculated apart, in the same functional on a k-mesh, and lined up by the potential at its inner atoms. They are the bulk material's, and lack a thin layer's confinement, though a monolayer's are those of the lone sheet. A crystal's have r²SCAN's shift from spin–orbit coupling, which nothing else has, and a glass's lie in the tails of its bands. Against 10 measured levels of dangling bonds at Si and SiC under SiO₂, HSE06 was 0.58 eV off on average (28% of the gap). That failed our check, as it did no better between like cases than predicting no change. On Si its +1/0 levels were on average 0.31 eV too low (28%), and its 0/−1 levels 0.13 eV too high (12%). On SiC those of a C adatom over a second-layer C, which may not be the measured centre, were 2.01 eV too high (62%). Against 46 measured levels of main-group defects in bulk crystals, placed in the middle of such stacks' channels, HSE06 gave a value for 43, and was 0.13 eV off on average (7% of the gap). That missed our marks, but beat predicting no change between like cases. Against 24 measured levels of transition metals placed likewise, HSE06 was 0.18 eV off on average (13% of the gap). That passed our check. Against 7 measured valence offsets of heterojunctions, HSE06 was 0.12 eV off on average (23% of their size). That missed our marks, but beat predicting no change between like cases. HSE06's isotropic hyperfine couplings were a median of 22% from 9 measured ones. That missed our marks, but beat predicting no change between like cases."], "members": [{"member": "25%: a vacancy of Si, 7.5 Å into the Si from interface 1, the (001) interface of Si₀.₇₅Ge₀.₂₅ under Si (at Si180, which was bonded to four Si), from the valence edge of Si₀.₇₅Ge₀.₂₅", "HSE06": 4.49, "HISS": 4.74, "r²SCAN": 4.44}, {"member": "50%: a vacancy of Si, 7.5 Å into the Si from interface 1, the (001) interface of Si₀.₅Ge₀.₅ under Si (at Si180, which was bonded to four Si), from the valence edge of Si₀.₅Ge₀.₅", "HSE06": 4.96, "HISS": 5.25, "r²SCAN": 4.84}], "agreement": {"margin": 0.05, "all methods": {"on_each_member's_sign": {"agree": 2, "disagree": 0}, "on_each_pair's_order": {"agree": 1, "disagree": 0}}, "HISS against HSE06": {"on_each_member's_sign": {"agree": 2, "disagree": 0}, "on_each_pair's_order": {"agree": 1, "disagree": 0}, "mean_difference": 0.27, "mean_absolute_difference_as_percent_of_the_mean_size": 5.7, "mean_absolute_difference_in_changes_between_members_as_percent_of_their_mean_size": 8.5}, "r²SCAN against HSE06": {"on_each_member's_sign": {"agree": 2, "disagree": 0}, "on_each_pair's_order": {"agree": 1, "disagree": 0}, "mean_difference": -0.085, "mean_absolute_difference_as_percent_of_the_mean_size": 1.8, "mean_absolute_difference_in_changes_between_members_as_percent_of_their_mean_size": 14.9}}}, {"quantity": "the formation energy of charge +1, in eV, with atoms exchanged with their elements and the Fermi level at the valence edge that each member names", "methods_and_checks": ["Plane-wave PAW DFT, with waves that fade out about a cutoff of 510 eV and end at 561, the one k-point (¼, ¼, ¼) and 0.01 eV of Gaussian smearing. The meta-GGA r²SCAN and the screened hybrid HSE06 each relaxed all the atoms, at a fixed lattice. Each cell is a periodic stack of 200 to 350 atoms or so, and a charge's images are corrected for in a model of layered dielectrics. Each charge has the lowest form that a search found near that site with the charge kept at the defect. Where a level lies outside the stack's gap, one of its charges is only metastable, and may lie several eV over a form that gives its carrier to the bands. A layer's band edges are calculated apart, in the same functional on a k-mesh, and lined up by the potential at its inner atoms. They are the bulk material's, and lack a thin layer's confinement, though a monolayer's are those of the lone sheet. A crystal's have r²SCAN's shift from spin–orbit coupling, which nothing else has, and a glass's lie in the tails of its bands. Against 10 measured levels of dangling bonds at Si and SiC under SiO₂, HSE06 was 0.58 eV off on average (28% of the gap). That failed our check, as it did no better between like cases than predicting no change. On Si its +1/0 levels were on average 0.31 eV too low (28%), and its 0/−1 levels 0.13 eV too high (12%). On SiC those of a C adatom over a second-layer C, which may not be the measured centre, were 2.01 eV too high (62%). Against 46 measured levels of main-group defects in bulk crystals, placed in the middle of such stacks' channels, HSE06 gave a value for 43, and was 0.13 eV off on average (7% of the gap). That missed our marks, but beat predicting no change between like cases. Against 24 measured levels of transition metals placed likewise, HSE06 was 0.18 eV off on average (13% of the gap). That passed our check. Against 7 measured valence offsets of heterojunctions, HSE06 was 0.12 eV off on average (23% of their size). That missed our marks, but beat predicting no change between like cases. HSE06's isotropic hyperfine couplings were a median of 22% from 9 measured ones. That missed our marks, but beat predicting no change between like cases."], "members": [{"member": "25%: a vacancy of Si, 7.5 Å into the Si from interface 1, the (001) interface of Si₀.₇₅Ge₀.₂₅ under Si (at Si180, which was bonded to four Si), from the valence edge of Si₀.₇₅Ge₀.₂₅", "HSE06": 4.32, "HISS": 4.65, "r²SCAN": 4.18}, {"member": "50%: a vacancy of Si, 7.5 Å into the Si from interface 1, the (001) interface of Si₀.₅Ge₀.₅ under Si (at Si180, which was bonded to four Si), from the valence edge of Si₀.₅Ge₀.₅", "HSE06": 4.55, "HISS": 4.91, "r²SCAN": 4.39}], "agreement": {"margin": 0.05, "all methods": {"on_each_member's_sign": {"agree": 2, "disagree": 0}, "on_each_pair's_order": {"agree": 1, "disagree": 0}}, "HISS against HSE06": {"on_each_member's_sign": {"agree": 2, "disagree": 0}, "on_each_pair's_order": {"agree": 1, "disagree": 0}, "mean_difference": 0.345, "mean_absolute_difference_as_percent_of_the_mean_size": 7.8, "mean_absolute_difference_in_changes_between_members_as_percent_of_their_mean_size": 13.0}, "r²SCAN against HSE06": {"on_each_member's_sign": {"agree": 2, "disagree": 0}, "on_each_pair's_order": {"agree": 1, "disagree": 0}, "mean_difference": -0.15, "mean_absolute_difference_as_percent_of_the_mean_size": 3.4, "mean_absolute_difference_in_changes_between_members_as_percent_of_their_mean_size": 8.7}}}, {"quantity": "the formation energy of charge 0, in eV, with atoms exchanged with their elements", "methods_and_checks": ["Plane-wave PAW DFT, with waves that fade out about a cutoff of 510 eV and end at 561, the one k-point (¼, ¼, ¼) and 0.01 eV of Gaussian smearing. The meta-GGA r²SCAN and the screened hybrid HSE06 each relaxed all the atoms, at a fixed lattice. Each cell is a periodic stack of 200 to 350 atoms or so, and a charge's images are corrected for in a model of layered dielectrics. Each charge has the lowest form that a search found near that site with the charge kept at the defect. Where a level lies outside the stack's gap, one of its charges is only metastable, and may lie several eV over a form that gives its carrier to the bands. A layer's band edges are calculated apart, in the same functional on a k-mesh, and lined up by the potential at its inner atoms. They are the bulk material's, and lack a thin layer's confinement, though a monolayer's are those of the lone sheet. A crystal's have r²SCAN's shift from spin–orbit coupling, which nothing else has, and a glass's lie in the tails of its bands. Against 10 measured levels of dangling bonds at Si and SiC under SiO₂, HSE06 was 0.58 eV off on average (28% of the gap). That failed our check, as it did no better between like cases than predicting no change. On Si its +1/0 levels were on average 0.31 eV too low (28%), and its 0/−1 levels 0.13 eV too high (12%). On SiC those of a C adatom over a second-layer C, which may not be the measured centre, were 2.01 eV too high (62%). Against 46 measured levels of main-group defects in bulk crystals, placed in the middle of such stacks' channels, HSE06 gave a value for 43, and was 0.13 eV off on average (7% of the gap). That missed our marks, but beat predicting no change between like cases. Against 24 measured levels of transition metals placed likewise, HSE06 was 0.18 eV off on average (13% of the gap). That passed our check. Against 7 measured valence offsets of heterojunctions, HSE06 was 0.12 eV off on average (23% of their size). That missed our marks, but beat predicting no change between like cases. HSE06's isotropic hyperfine couplings were a median of 22% from 9 measured ones. That missed our marks, but beat predicting no change between like cases."], "members": [{"member": "25%: a vacancy of Si, 7.5 Å into the Si from interface 1, the (001) interface of Si₀.₇₅Ge₀.₂₅ under Si (at Si180, which was bonded to four Si), from the valence edge of Si₀.₇₅Ge₀.₂₅", "HSE06": 4.22, "HISS": 4.84, "r²SCAN": 4.01}, {"member": "50%: a vacancy of Si, 7.5 Å into the Si from interface 1, the (001) interface of Si₀.₅Ge₀.₅ under Si (at Si180, which was bonded to four Si), from the valence edge of Si₀.₅Ge₀.₅", "HSE06": 4.19, "HISS": 4.84, "r²SCAN": 4.0}, {"member": "100%: a vacancy of Si, 7.5 Å into the Si from interface 1, the (001) interface of Ge under Si (at Si180, which was bonded to four Si), from the valence edge of Ge", "HSE06": 4.15, "HISS": 4.85, "r²SCAN": 3.97}], "agreement": {"margin": 0.05, "all methods": {"on_each_member's_sign": {"agree": 3, "disagree": 0}, "on_each_pair's_order": {"agree": 0, "disagree": 0, "too_close_to_tell": 3}}, "HISS against HSE06": {"on_each_member's_sign": {"agree": 3, "disagree": 0}, "on_each_pair's_order": {"agree": 0, "disagree": 0, "too_close_to_tell": 3}, "mean_difference": 0.657, "mean_absolute_difference_as_percent_of_the_mean_size": 15.7, "mean_absolute_difference_in_changes_between_members_as_percent_of_their_mean_size": null}, "r²SCAN against HSE06": {"on_each_member's_sign": {"agree": 3, "disagree": 0}, "on_each_pair's_order": {"agree": 0, "disagree": 0, "too_close_to_tell": 3}, "mean_difference": -0.193, "mean_absolute_difference_as_percent_of_the_mean_size": 4.6, "mean_absolute_difference_in_changes_between_members_as_percent_of_their_mean_size": null}}}, {"quantity": "the formation energy of charge −1, in eV, with atoms exchanged with their elements and the Fermi level at the valence edge that each member names", "methods_and_checks": ["Plane-wave PAW DFT, with waves that fade out about a cutoff of 510 eV and end at 561, the one k-point (¼, ¼, ¼) and 0.01 eV of Gaussian smearing. The meta-GGA r²SCAN and the screened hybrid HSE06 each relaxed all the atoms, at a fixed lattice. Each cell is a periodic stack of 200 to 350 atoms or so, and a charge's images are corrected for in a model of layered dielectrics. Each charge has the lowest form that a search found near that site with the charge kept at the defect. Where a level lies outside the stack's gap, one of its charges is only metastable, and may lie several eV over a form that gives its carrier to the bands. A layer's band edges are calculated apart, in the same functional on a k-mesh, and lined up by the potential at its inner atoms. They are the bulk material's, and lack a thin layer's confinement, though a monolayer's are those of the lone sheet. A crystal's have r²SCAN's shift from spin–orbit coupling, which nothing else has, and a glass's lie in the tails of its bands. Against 10 measured levels of dangling bonds at Si and SiC under SiO₂, HSE06 was 0.58 eV off on average (28% of the gap). That failed our check, as it did no better between like cases than predicting no change. On Si its +1/0 levels were on average 0.31 eV too low (28%), and its 0/−1 levels 0.13 eV too high (12%). On SiC those of a C adatom over a second-layer C, which may not be the measured centre, were 2.01 eV too high (62%). Against 46 measured levels of main-group defects in bulk crystals, placed in the middle of such stacks' channels, HSE06 gave a value for 43, and was 0.13 eV off on average (7% of the gap). That missed our marks, but beat predicting no change between like cases. Against 24 measured levels of transition metals placed likewise, HSE06 was 0.18 eV off on average (13% of the gap). That passed our check. Against 7 measured valence offsets of heterojunctions, HSE06 was 0.12 eV off on average (23% of their size). That missed our marks, but beat predicting no change between like cases. HSE06's isotropic hyperfine couplings were a median of 22% from 9 measured ones. That missed our marks, but beat predicting no change between like cases."], "members": [{"member": "25%: a vacancy of Si, 7.5 Å into the Si from interface 1, the (001) interface of Si₀.₇₅Ge₀.₂₅ under Si (at Si180, which was bonded to four Si), from the valence edge of Si₀.₇₅Ge₀.₂₅", "HSE06": 4.69, "HISS": 5.45, "r²SCAN": 4.28}, {"member": "50%: a vacancy of Si, 7.5 Å into the Si from interface 1, the (001) interface of Si₀.₅Ge₀.₅ under Si (at Si180, which was bonded to four Si), from the valence edge of Si₀.₅Ge₀.₅", "HSE06": 4.41, "HISS": 5.18, "r²SCAN": 4.04}, {"member": "100%: a vacancy of Si, 7.5 Å into the Si from interface 1, the (001) interface of Ge under Si (at Si180, which was bonded to four Si), from the valence edge of Ge", "HSE06": 3.94, "HISS": 4.73, "r²SCAN": 3.6}], "agreement": {"margin": 0.05, "all methods": {"on_each_member's_sign": {"agree": 3, "disagree": 0}, "on_each_pair's_order": {"agree": 3, "disagree": 0}}, "HISS against HSE06": {"on_each_member's_sign": {"agree": 3, "disagree": 0}, "on_each_pair's_order": {"agree": 3, "disagree": 0}, "mean_difference": 0.773, "mean_absolute_difference_as_percent_of_the_mean_size": 17.8, "mean_absolute_difference_in_changes_between_members_as_percent_of_their_mean_size": 4.0}, "r²SCAN against HSE06": {"on_each_member's_sign": {"agree": 3, "disagree": 0}, "on_each_pair's_order": {"agree": 3, "disagree": 0}, "mean_difference": -0.373, "mean_absolute_difference_as_percent_of_the_mean_size": 8.6, "mean_absolute_difference_in_changes_between_members_as_percent_of_their_mean_size": 9.3}}}, {"quantity": "the formation energy of charge −2, in eV, with atoms exchanged with their elements and the Fermi level at the valence edge that each member names", "methods_and_checks": ["Plane-wave PAW DFT, with waves that fade out about a cutoff of 510 eV and end at 561, the one k-point (¼, ¼, ¼) and 0.01 eV of Gaussian smearing. The meta-GGA r²SCAN and the screened hybrid HSE06 each relaxed all the atoms, at a fixed lattice. Each cell is a periodic stack of 200 to 350 atoms or so, and a charge's images are corrected for in a model of layered dielectrics. Each charge has the lowest form that a search found near that site with the charge kept at the defect. Where a level lies outside the stack's gap, one of its charges is only metastable, and may lie several eV over a form that gives its carrier to the bands. A layer's band edges are calculated apart, in the same functional on a k-mesh, and lined up by the potential at its inner atoms. They are the bulk material's, and lack a thin layer's confinement, though a monolayer's are those of the lone sheet. A crystal's have r²SCAN's shift from spin–orbit coupling, which nothing else has, and a glass's lie in the tails of its bands. Against 10 measured levels of dangling bonds at Si and SiC under SiO₂, HSE06 was 0.58 eV off on average (28% of the gap). That failed our check, as it did no better between like cases than predicting no change. On Si its +1/0 levels were on average 0.31 eV too low (28%), and its 0/−1 levels 0.13 eV too high (12%). On SiC those of a C adatom over a second-layer C, which may not be the measured centre, were 2.01 eV too high (62%). Against 46 measured levels of main-group defects in bulk crystals, placed in the middle of such stacks' channels, HSE06 gave a value for 43, and was 0.13 eV off on average (7% of the gap). That missed our marks, but beat predicting no change between like cases. Against 24 measured levels of transition metals placed likewise, HSE06 was 0.18 eV off on average (13% of the gap). That passed our check. Against 7 measured valence offsets of heterojunctions, HSE06 was 0.12 eV off on average (23% of their size). That missed our marks, but beat predicting no change between like cases. HSE06's isotropic hyperfine couplings were a median of 22% from 9 measured ones. That missed our marks, but beat predicting no change between like cases."], "members": [{"member": "25%: a vacancy of Si, 7.5 Å into the Si from interface 1, the (001) interface of Si₀.₇₅Ge₀.₂₅ under Si (at Si180, which was bonded to four Si), from the valence edge of Si₀.₇₅Ge₀.₂₅", "HSE06": 5.31, "HISS": 6.39, "r²SCAN": 4.69}, {"member": "50%: a vacancy of Si, 7.5 Å into the Si from interface 1, the (001) interface of Si₀.₅Ge₀.₅ under Si (at Si180, which was bonded to four Si), from the valence edge of Si₀.₅Ge₀.₅", "HSE06": 4.77, "HISS": 5.85, "r²SCAN": 4.2}, {"member": "100%: a vacancy of Si, 7.5 Å into the Si from interface 1, the (001) interface of Ge under Si (at Si180, which was bonded to four Si), from the valence edge of Ge", "HSE06": 3.83, "HISS": 4.9, "r²SCAN": 3.33}], "agreement": {"margin": 0.05, "all methods": {"on_each_member's_sign": {"agree": 3, "disagree": 0}, "on_each_pair's_order": {"agree": 3, "disagree": 0}}, "HISS against HSE06": {"on_each_member's_sign": {"agree": 3, "disagree": 0}, "on_each_pair's_order": {"agree": 3, "disagree": 0}, "mean_difference": 1.08, "mean_absolute_difference_as_percent_of_the_mean_size": 23.2, "mean_absolute_difference_in_changes_between_members_as_percent_of_their_mean_size": 0.7}, "r²SCAN against HSE06": {"on_each_member's_sign": {"agree": 3, "disagree": 0}, "on_each_pair's_order": {"agree": 3, "disagree": 0}, "mean_difference": -0.563, "mean_absolute_difference_as_percent_of_the_mean_size": 12.1, "mean_absolute_difference_in_changes_between_members_as_percent_of_their_mean_size": 8.1}}}]}